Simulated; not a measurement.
{"formula": "CdGa4As4S", "space_group": "R3m", "property": "lattice thermal conductivity", "of": {"temperature_K": 600}, "method": {"name": "the phonons' Boltzmann equation with three-phonon, four-phonon and isotope scattering, and wave-like tunnelling between branches, on forces from r²SCAN", "program": "The DFT code, phono3py 4.13 and FourPhonon 1.3, with our own scripts for the force constants", "known_error": "In our test of r²SCAN near 300 K on 44 crystals that are bonded in three dimensions, it lay typically 13% above single crystals' measured values and 50% above polycrystals', and one in ten was off by a factor of 2."}, "notes": ["The crystal is taken as perfectly ordered, and any mixing of its elements on one kind of site, as in a solid solution, would usually lower the conductivity, and greatly if their masses differ widely.", "The conductivity is a mean over directions, for the perfect lattice as it is at 0 K, whether or not that survives to this temperature.", "The force constants were fitted to the forces in 142 randomly displaced supercells, with Born charges found by perturbation theory with r²SCAN.", "The strongest bonds set the cubic forces' share, which says little of a loosely held atom.", "The carriers' medians are weighted by the heat that each mode carries, and that of the free path needn't be the product of the other two. These medians follow whichever modes still carry the heat, so more scattering can raise them.", "The carriers' speed along a direction is only its part that way, and the figures that name no direction are of the mean.", "Branches are counted from the lowest at each wavevector.", "The phonons' mesh has 867 wavevectors, and a listed mode's share of the heat is that of all its equivalent wavevectors together. The modes nearest Γ also stand for the longer waves that the mesh misses, so their shares, and those of the lowest frequencies, depend on the mesh. The four-phonon rates are sampled at random, so the lifetime and share of a mode that is scattered mostly that way can be far off.", "Tunnelling between branches is in the conductivity, and is left out of the shares of the heat and of the medians.", "The grains' walls are taken to scatter every phonon. The values by axis within one grain have the bulk crystal's tunnelling.", "An element's sites are numbered in the order in which the structure lists them.", "Wavevectors q are in the reciprocal axes of the conventional cell."], "structure": {"cell": {"a": 4.02, "c": 49.762}, "sites": [["Cd", "3a", 0, 0, 0], ["Ga", "3a", 0, 0, 0.1997], ["Ga", "3a", 0, 0, 0.4016], ["Ga", "3a", 0, 0, 0.5984], ["Ga", "3a", 0, 0, 0.8006], ["As", "3a", 0, 0, 0.0521], ["As", "3a", 0, 0, 0.2492], ["As", "3a", 0, 0, 0.4512], ["As", "3a", 0, 0, 0.8502], ["S", "3a", 0, 0, 0.6447]], "relaxed_in": "r²SCAN", "starting_structure": "a calculated one from the Materials Project"}, "values": {"conductivity_W_per_m_K": 6.9, "conductivity_by_axis_W_per_m_K": {"a": 8.3, "b": 8.3, "c": 4.1}, "isotopically_pure_conductivity_W_per_m_K": 7.0, "conductivity_in_100_nm_grains_W_per_m_K": 4.3, "conductivity_by_axis_within_one_100_nm_grain_W_per_m_K": {"a": 5.5, "b": 5.5, "c": 1.9}, "frequency_below_which_heat_is_carried_in_100_nm_grains_cm-1": {"50%": 77, "90%": 143}, "percent_of_heat_by_the_lowest_three_branches_in_100_nm_grains": 27, "lattice_thermal_diffusivity_mm2_per_s": 3.9, "isochoric_heat_capacity_MJ_per_m3_K": 1.75, "heat_carriers": {"median_free_path_nm": 36, "median_speed_km_per_s": 2.3, "median_lifetime_ps": 16, "percent_of_heat_capacity_that_carries_half_the_heat": 1.7}, "heat_carriers_along_the_best_direction": {"median_speed_km_per_s": 1.8, "median_lifetime_ps": 12, "percent_of_heat_capacity_that_carries_half_the_heat": 1.6}, "heat_carriers_along_the_worst_direction": {"median_speed_km_per_s": 2.1, "median_lifetime_ps": 50, "percent_of_heat_capacity_that_carries_half_the_heat": 0.2}, "frequency_below_which_heat_is_carried_cm-1": {"50%": 57, "90%": 126}, "percent_of_heat_by_frequency_cm-1": {"0 to 20": 12, "20 to 40": 26, "40 to 60": 15, "60 to 80": 15, "80 to 100": 14, "100 to 120": 7, "120 to 140": 4, "140 to 160": 2, "over 160": 5}, "percent_of_heat_by_branch": {"1": 17, "2": 15, "3": 11, "4": 5, "5": 8, "6": 5, "7 to 30": 38}, "modes_that_carry_the_most_heat": [{"branch": 3, "at": "q = (1/17, 0, 0)", "equivalent_wavevectors": 6, "frequency_cm-1": 28, "speed_km_per_s": 4.9, "lifetime_ps": 75, "percent_of_heat": 5.2}, {"branch": 1, "at": "q = (1/17, 0, 0)", "equivalent_wavevectors": 6, "frequency_cm-1": 14, "speed_km_per_s": 2.6, "lifetime_ps": 220, "percent_of_heat": 4.5}, {"branch": 2, "at": "q = (1/17, 0, 0)", "equivalent_wavevectors": 6, "frequency_cm-1": 16, "speed_km_per_s": 2.8, "lifetime_ps": 150, "percent_of_heat": 3.4}, {"branch": 5, "at": "q = (0, 0, 1)", "equivalent_wavevectors": 2, "frequency_cm-1": 35, "speed_km_per_s": 5.2, "lifetime_ps": 57, "percent_of_heat": 2.2}, {"branch": 1, "at": "q = (0, 1/17, 1)", "equivalent_wavevectors": 6, "frequency_cm-1": 19, "speed_km_per_s": 2.1, "lifetime_ps": 130, "percent_of_heat": 1.8}, {"branch": 5, "at": "q = (0, 1/17, 1)", "equivalent_wavevectors": 6, "frequency_cm-1": 43, "speed_km_per_s": 4.4, "lifetime_ps": 29, "percent_of_heat": 1.8}, {"branch": 1, "at": "q = (1/17, 0, 1)", "equivalent_wavevectors": 6, "frequency_cm-1": 24, "speed_km_per_s": 2.7, "lifetime_ps": 72, "percent_of_heat": 1.6}, {"branch": 1, "at": "q = (1/17, 1/17, 1)", "equivalent_wavevectors": 12, "frequency_cm-1": 31, "speed_km_per_s": 2.6, "lifetime_ps": 48, "percent_of_heat": 1.6}], "heat_capacity_weighted_anharmonic_linewidth_percent_of_frequency": 1.7, "cubic_forces_at_classical_thermal_displacements_percent_of_harmonic": 24, "four_phonon_percent_of_heat_carrying_phonons_scattering": 23, "tunnelling_percent_of_conductivity": 2}, "ground_state": {"method": "r²SCAN", "program": "dft", "energy_above_hull_meV_per_atom": 7, "magnetic_order": "none"}, "notes_on_the_results": {"notes": ["The conductivity would be 33% higher without four-phonon scattering, and 2% lower in the relaxation-time approximation.", "Our own correction for the longest sound waves, which phono3py's mesh samples poorly, gives 11% of the conductivity.", "Tunnelling isn't calculated again for the mean values without four-phonon scattering, with one isotope of each element and in grains, but is held at 0.16 W/(m K).", "By the fitted force constants, the lowest optical mode at Γ is 38 cm⁻¹, moving the atoms mostly perpendicular to c, with 32% of its kinetic energy on Cd, 31% on Ga (13% on Ga2) and 30% on As (13% on As1 and 10% on As3); and the lowest mode of the waves that double the cell, at q = (0, 0, 3/2), is 22 cm⁻¹, moving the atoms mostly perpendicular to c, with 48% of its kinetic energy on As (16% on As4 and 13% on As3) and 46% on Ga (15% on Ga1 and 13% on Ga4). Under 40 cm⁻¹ the fit can be off by tens of cm⁻¹, and can hide a weak instability.", "A separate calculation of its harmonic spectrum, by frozen waves, found no imaginary mode at its own wavevectors.", "The remaining notes are on the crystal's structure and ground state.", "At its size, the gap in r²SCAN is typically 20 to 40% too narrow, by our tests, and can be under half the real one."]}, "run_times": {"this_property": ["Drawing of randomly displaced supercells: 2 s on 4 vCPUs (AMD EPYC).", "r²SCAN single point, 114 runs: from 20 s (30 atoms, 9 k-points) to 63 s (50 atoms, 4 k-points) on 4 vCPUs (AMD EPYC), summing to 68 min.", "r²SCAN single point, 32 runs: from 11 s (40 atoms, 8 k-points) to 49 s (50 atoms, 24 k-points) on 16 vCPUs (AMD EPYC), summing to 9.6 min.", "r²SCAN DFPT permittivity and Born charges with their ground state (10 atoms, 121 k-points, 484-point k-mesh for the density and further k-points of its own for the field's response): 2.8 min on 16 vCPUs (AMD EPYC).", "phono3py and FourPhonon, phonon Boltzmann transport with three-phonon scattering and randomly sampled four-phonon processes, after a fit of force constants to given forces (10 atoms, 867 three-phonon q-points): 2.8 min on 16 vCPUs (Intel Xeon).", "Together these used 8.6 vCPU-hours."]}}